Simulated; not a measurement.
{"formula": "RhSeF", "space_group": "P3m1", "property": "Seebeck coefficient against doping and temperature", "of": {"carriers": "electrons"}, "method": {"name": "Boltzmann equation at a constant relaxation time, on r²SCAN's bands with spin–orbit coupling and without rVV10", "program": "The DFT code and BoltzTraP2 26.3.1", "known_error": "In our tests on 18 doped crystals with gaps under 1 eV in r²SCAN, it missed 76 measured coefficients by 24 μV/K in the median, and nine in ten by under 100."}, "notes": ["BoltzTraP2 interpolated the bands from 201 k-points that symmetry leaves distinct, and misses further points near the edges by about 1 meV.", "Each mass is that of one parabolic band with as many electrons and the same conductivity or Seebeck coefficient. Those are of the electrons alone, and count the undoped crystal's own among them.", "The values without an axis are for grains of all orientations side by side.", "While one sign of carrier conducts, the coefficient depends on how the relaxation time changes with energy, and not on its length. The second set of values has scattering in proportion to the density of states, which in doped crystals missed measurements by more, nearly always falling short, and sometimes had the wrong sign.", "Doping only moves the Fermi level in the static crystal's bands, which is crude at 10²¹ per cm³. Phonon drag and polarons are left out, and whether the crystal can be so doped or so heated isn't calculated."], "caution": "Some of these results are doubtful; see the notes after them.", "values": {"net_doping_per_cm3": [1e+18, 1e+19, 1e+20, 1e+21], "seebeck_coefficient_microvolt_per_K": {"300 K": [-533, -338, -167, -70], "600 K": [-662, -465, -277, -138], "900 K": [-563, -547, -356, -190]}, "seebeck_coefficient_with_scattering_by_density_of_states_microvolt_per_K": {"300 K": [-459, -264, -99, -19], "600 K": [-565, -368, -183, -52], "900 K": [-330, -432, -244, -88]}, "seebeck_coefficient_by_axis_microvolt_per_K": {"a": {"300 K": [-536, -341, -170, -71], "600 K": [-665, -468, -280, -138], "900 K": [-603, -549, -357, -190]}, "c": {"300 K": [-526, -330, -160, -68], "600 K": [-654, -457, -270, -138], "900 K": [-465, -541, -353, -192]}}, "conductivity_over_relaxation_time_1e18_per_ohm_m_s": {"300 K": [0.024, 0.24, 2.4, 23], "600 K": [0.024, 0.24, 2.3, 23], "900 K": [0.029, 0.23, 2.3, 22]}, "conductivity_over_relaxation_time_by_axis_1e18_per_ohm_m_s": {"a": {"300 K": [0.025, 0.25, 2.6, 26], "600 K": [0.026, 0.26, 2.6, 25], "900 K": [0.031, 0.25, 2.5, 24]}, "c": {"300 K": [0.022, 0.21, 2.1, 18], "600 K": [0.02, 0.2, 1.9, 18], "900 K": [0.026, 0.19, 1.8, 17]}}, "undoped_seebeck_coefficient_microvolt_per_K": {"600 K": 30, "900 K": -55}, "undoped_seebeck_coefficient_with_scattering_by_density_of_states_microvolt_per_K": {"600 K": 304, "900 K": 218}, "undoped_seebeck_coefficient_by_axis_microvolt_per_K": {"a": {"600 K": -164, "900 K": -161}, "c": {"600 K": 318, "900 K": 130}}, "undoped_conductivity_over_relaxation_time_1e18_per_ohm_m_s": {"600 K": 0.00041, "900 K": 0.018}, "undoped_conductivity_over_relaxation_time_by_axis_1e18_per_ohm_m_s": {"a": {"600 K": 0.00036, "900 K": 0.018}, "c": {"600 K": 0.00049, "900 K": 0.02}}, "undoped_carriers_of_each_sign_per_cm3": {"600 K": 8000000000000000.0, "900 K": 4.1e+17}, "fermi_level_above_the_conduction_band_bottom_eV": {"300 K": [-0.09, -0.03, 0.05, 0.21], "600 K": [-0.25, -0.13, 0.0, 0.19], "900 K": [-0.42, -0.26, -0.07, 0.15]}, "conductivity_mass_in_electron_masses": {"300 K": [1.2, 1.2, 1.2, 1.2], "600 K": [1.2, 1.2, 1.2, 1.2], "900 K": [1.2, 1.2, 1.2, 1.3]}, "seebeck_mass_in_electron_masses": {"300 K": [1.4, 1.4, 1.5, 2.4], "600 K": [1.8, 1.9, 2.0, 2.7], "900 K": [2.4, 2.4, 2.5, 2.9]}, "highest_power_factor_over_relaxation_time_1e10_W_per_m_K2_s": {"300 K": 11, "600 K": 44, "900 K": 80}, "doping_at_that_power_factor_per_cm3": {"300 K": 1e+21, "600 K": 1e+21, "900 K": 1e+21}, "seebeck_coefficient_at_that_power_factor_microvolt_per_K": {"300 K": -70, "600 K": -138, "900 K": -190}, "with_a_coefficient_of_at_least_100_microvolt_per_K": {"highest_power_factor_over_relaxation_time_1e10_W_per_m_K2_s": {"300 K": 8.5}, "doping_at_that_power_factor_per_cm3": {"300 K": 4e+20}, "seebeck_coefficient_at_that_power_factor_microvolt_per_K": {"300 K": -101}}, "gap_of_these_bands_eV": 0.97}, "structure": {"cell": {"a": 3.394, "c": 4.834}, "sites": [["Rh", "1a", 0, 0, 0], ["Se", "1b", "1/3", "2/3", 0.2677], ["F", "1c", "2/3", "1/3", 0.7602]], "relaxed_in": "r²SCAN+rVV10", "starting_structure": "a calculated one from the Open Quantum Materials Database"}, "ground_state": {"method": "r²SCAN+rVV10", "program": "dft", "energy_above_hull_meV_per_atom": 0, "magnetic_order": "none"}, "notes_on_the_results": {"notes": ["The undoped crystal's own electrons and holes change the coefficient by 10 μV/K or more up to 10¹⁸ per cm³ at 900 K, and the second set's often at heavier doping and lower temperature too. Those values hang on the gap, and on giving electrons and holes the same relaxation time. r²SCAN usually makes a gap too narrow. HSE06 gives these bands a gap of 1.67 eV.", "The bands have a gap of 0.97 eV, against a gap of 1.01 eV without spin–orbit coupling.", "Within 0.3 eV of their bottom, the conduction bands have minima at K (2 valleys, in one spin–orbit branch), at K (2 valleys, in one spin–orbit branch, 0.07 eV higher) and at a point near k = (0, 0.33, 0.35) (6 valleys, in one spin–orbit branch, 0.22 eV higher). Here k is in the reciprocal axes of the conventional cell. Valleys with a barrier of under 15 meV between them count as one. Where the coupling parts the spins, a valley that is named for a point may lie beside it.", "The undoped values hang on the gap, and the coefficient above all on the assumption that electrons and holes have the same relaxation time. At 900 K the two sets disagree even in its sign, so the bands alone don't settle it. At 600 K they hold only for a perfect crystal, since a real one's defects can outnumber so few carriers. At 300 K the gap is too wide for the sums to give them.", "The highest power factor is sought among the dopings of 10¹⁷ to 10²¹ per cm³ that give the coefficient the carriers' own sign, and leave the Fermi level within 0.5 eV of the gap. At 300, 600 and 900 K it is still rising at one of those limits. At 300 K its coefficient is under 100 μV/K in size, so the carriers' own conduction of heat would leave a poor thermoelectric.", "The remaining notes are on the crystal's structure and ground state.", "In our tests on compounds of Rh, Ir, Pd, Pt or Au with oxygen or a halogen, so narrow a gap in r²SCAN+rVV10 was typically 45 to 65% narrower than HSE06's, which may itself be too wide."]}, "run_times": {"this_property": ["r²SCAN single point, 2 runs (3 atoms): 4 s (240 k-points) and 7 s (972 k-points) on 4 vCPUs (AMD EPYC).", "r²SCAN single point with band energies, 2 runs (3 atoms, 240 k-points): 6 s (bands at 6 k-points) and 7 s (bands at 132 k-points) on 4 vCPUs (AMD EPYC).", "r²SCAN+SOC single point with band energies, 3 runs (3 atoms, 240 k-points): from 8 s (bands at 3 k-points) to 19 s (bands at 137 k-points) on 4 vCPUs (AMD EPYC), summing to 40 s.", "BoltzTraP2, band interpolation and Boltzmann transport (3 atoms, 10 bands, 201 irreducible k-points): 15 s on 4 vCPUs (Intel Xeon).", "BoltzTraP2, band interpolation and search for valleys (3 atoms, 10 bands, 201 irreducible k-points): 5 s on 4 vCPUs (Intel Xeon).", "Together these used 5.6 vCPU-minutes."]}}